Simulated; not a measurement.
{"formula": "Ca5(PO4)3F", "space_group": "P6_3/m", "property": "relaxed structure and ground state", "method": {"name": "AM05", "program": "VASP 6.6.1", "in_general": "The crystal is relaxed with density functional theory in VASP, a plane-wave PAW code, using AM05, a GGA functional, with spin. DFT starts from a learned potential's guess (PET-MAD or PET-OMat) where that lies near the starting structure, and from the starting structure too where the guess goes far. A few collinear magnetic orders are tried wherever a moment survives, and the relaxation keeps the starting symmetry unless such an order lowers it. All this is at 0 K, for perfectly ordered crystals, without zero-point energy, spin–orbit coupling, a Hubbard U or long-range dispersion forces. VASP gives the energies, forces and stresses, and our own optimiser moves the atoms and the cell, with the stress corrected for the finite cutoff."}, "structure": {"cell": {"a": 9.395, "c": 6.853}, "sites": [["Ca", "4f", "1/3", "2/3", 0.0009], ["Ca", "6h", 0.0013, 0.2455, 0.25], ["P", "6h", 0.3988, 0.3691, 0.25], ["O", "6h", 0.1578, 0.6713, 0.25], ["O", "6h", 0.5339, 0.1237, 0.25], ["O", "12i", 0.085, 0.341, 0.5687], ["F", "2a", 0, 0, 0.25]], "relaxed_in": "AM05", "starting_structure": "a measured one from the Crystallography Open Database", "before_relaxation": {"space_group": "P6_3/m", "cell": {"a": 9.372, "c": 6.883}, "sites": [["Ca", "4f", "1/3", "2/3", 0.0011], ["Ca", "6h", 0.0071, 0.249, 0.25], ["P", "6h", 0.3984, 0.369, 0.25], ["O", "6h", 0.1575, 0.6731, 0.25], ["O", "6h", 0.5335, 0.1211, 0.25], ["O", "12i", 0.084, 0.3411, 0.5708], ["F", "2a", 0, 0, 0.25]]}}, "values": {"volume_Å3_per_atom": 12.47, "density_g_per_cm3": 3.2, "band_gap_eV": 5.74, "least_direct_gap_eV": 5.79, "magnetic_order": "none"}, "measured": ["Measured at an unlisted temperature: a = 9.372 Å and c = 6.883 Å (source paper unknown; COD 2104755). The relaxed volume is 0.1% larger. In the measured cell, the relaxed fractional coordinates put every atom within 0.05 Å of its measured place."], "notes_on_the_results": {"notes": ["Relaxed Ca₅(PO₄)₃F: space group P6_3/m, 42 atoms in the primitive cell, 12.47 Å³ per atom, 3.20 g/cm³", "Neighbours: Ca1 has 9 O (3 at 2.39, 3 at 2.44 and 3 at 2.81 Å). Ca2 has 1 F at 2.30 Å and 6 O (5 at 2.34 to 2.45 and 1 at 2.76 Å) [distorted CaFO₆ pentagonal bipyramid]. P has 4 O (1 at 1.54 and 3 at 1.55 Å). O1 and O3 have 1 P at 1.54 to 1.55 Å and 3 Ca (2 at 2.34 to 2.45 and 1 at 2.76 to 2.81 Å). O2 has 1 P at 1.55 Å and 3 Ca (1 at 2.36 and 2 at 2.44 Å). F has 3 Ca at 2.30 Å. The shortest Ca–P distance is 3.03 Å and Ca–Ca 3.41 Å.", "Elemental O couldn't be calculated in AM05, so there is no formation energy.", "Elemental F couldn't be calculated in AM05, so there is no formation energy.", "Magnetism: no moments survive from a start with parallel spins.", "Band gap (AM05): 5.74 eV, indirect, from a point near k = (0.16, 0.16, 0) to Γ. At their nearest, the two edges' k-points lie 0.22 Å⁻¹ apart. The least direct gap is 5.79 eV, at Γ. Here k is in the reciprocal axes of the conventional cell."]}, "run_times": {"this_calculation": ["The learned potential PET-MAD, first guess at the structure, which DFT may not use (42 atoms): 18 s on 4 vCPUs (Intel Xeon).", "VASP, AM05 single point, 2 runs (42 atoms): 2.0 min (12 k-points, spin-polarised, light settings) and 2.5 min (80 k-points) on 32 vCPUs (AMD EPYC).", "The learned potential PET-OMat, finite-difference Hessian to precondition DFT's relaxation (42 atoms): 10 s on 4 vCPUs (Intel Xeon).", "VASP, AM05 relaxation (42 atoms, 12 k-points, 4 steps): 5.5 min on 32 vCPUs (AMD EPYC).", "VASP, AM05 single point with band energies (42 atoms, 36 k-points, bands at 66 k-points): 6.9 min on 32 vCPUs (Intel Xeon).", "Together these used 9.0 vCPU-hours."]}}